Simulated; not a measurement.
{"formula": "Zn2NiV3O8", "space_group": "C2", "property": "lattice thermal conductivity", "of": {"temperature_K": 600}, "method": {"name": "the phonons' Boltzmann equation with three-phonon, four-phonon and isotope scattering but none by spins, and wave-like tunnelling between branches, on forces from r²SCAN+U", "program": "The DFT code, phono3py 4.13 and FourPhonon 1.3, with our own scripts for the force constants", "known_error": "Our test against measurement left out runs that failed such a check."}, "notes": ["The crystal is taken as perfectly ordered, and any mixing of its elements on one kind of site, as in a solid solution, would usually lower the conductivity, and greatly if their masses differ widely.", "The forces are those of the antiferromagnetic state that was calculated, at 0 K. Heat that the spins carry is left out, and so is their scattering of phonons. That scattering would lower the lattice's part, above all where the spins are disordered. In our test at 300 K, MnF₂, MnO and MnTe, and NiO and Fe₂O₃ with a U, came out at 0.7 to 1.4 times their measured conductivities, but Cr₂O₃ at 3.4 times.", "An element's sites are numbered in the order in which the structure lists them.", "Wavevectors q are in the reciprocal axes of the conventional cell.", "The remaining notes are on the crystal's structure and ground state.", "The crystal's structure is within 0.1 Å of space group C2/m.", "In our tests on oxides, the gap in r²SCAN with a U missed measured ones by 0.5 eV on average, and was about as often too wide as too narrow.", "r²SCAN+U can choose the wrong magnetic order, or give one to a crystal that really has none.", "With a U, an order of the d orbitals can distort a crystal far more than it really does."], "caution": "Some of these results are doubtful; see the notes after them.", "structure": {"cell": {"a": 10.137, "b": 5.954, "c": 5.983, "beta": 125.74}, "sites": [["Zn", "4c", 0.1253, 0, 0.8684], ["Ni", "2a", 0, 0.504, 0], ["V", "2b", 0, 0.4984, 0.5], ["V", "4c", 0.2485, 0.2563, 0.5005], ["O", "4c", 0.0071, 0.2751, 0.2668], ["O", "4c", 0.0109, 0.7312, 0.2722], ["O", "4c", 0.2349, 0.5071, 0.7251], ["O", "4c", 0.2482, 0.5055, 0.2801]], "relaxed_in": "r²SCAN+U (U = 2.4 eV on Ni and 1 eV on V)", "starting_structure": "a guess, made by putting other elements into another crystal's structure, and relaxing or resizing it with learned potentials"}, "values": {"conductivity_W_per_m_K": null}, "ground_state": {"method": "r²SCAN+U", "program": "dft", "energy_above_hull_meV_per_atom": 0, "magnetic_order": "antiferromagnetic"}, "notes_on_the_results": {"notes": ["Those differ slightly, which adds to the error of any difference between the runs, and can by itself fail a check.", "The conductivity isn't settled, since the fitted force constants miss the cubic forces by 33.6%, where the limit is 25%. That is a failure of the fit, which in a magnet or a metal can come of the electrons changing their state as the atoms move.", "The solution itself came to 5.13 W/(m K), as a mean over directions. That and the figures below may be far off, and count as no values. The force constants were fitted to the forces in 68 randomly displaced supercells, with Born charges found by perturbation theory with PBEsol+U, on the crystal as relaxed in that, with a U of 6.2 eV on Ni and 2.4 eV on V.", "By direction, the solution came to 5.40 W/(m K) along a, 4.93 along b and 5.24 along c, and its principal values are 4.93, 5.05 and 5.41. The lowest lies along b.", "The heat capacity is 3.67 MJ/(m³ K). In displacements as large as classical thermal motion's, the cubic forces are 26% of the harmonic ones. The strongest bonds set that figure, which says little of a loosely held atom. Over all the modes, most of which carry little heat, the phonons' widths are on average 3.8% of their frequencies. Four-phonon collisions make 14% of the scattering of those that carry the heat.", "Half of the heat is carried by phonons below 77 cm⁻¹, and nine tenths below 204, in a spectrum that reaches 721. Half is carried by free paths of over 24 nm, in modes that hold 0.61% of the heat capacity. Half is carried by phonons that are faster than 3.4 km/s, and half by those that live longer than 6.4 ps. These medians follow whichever modes still carry the heat, so more scattering can raise them.", "By frequency, in steps of 50 cm⁻¹ from zero, the shares of the heat are 22, 48, 16, 4, 4 and 2%, with 4% above 300. By branch, counted from the lowest at each wavevector, the first 6 carry 24, 30, 29, 2, 0 and 1%, and the other 36 together 14%.", "These are the 8 modes with the largest shares of the heat on this mesh of 490 wavevectors, each with its number of equivalent wavevectors, its frequency, speed and lifetime, and their joint share: branch 3 at q = (0, 1/7, 0), ×2, 56 cm⁻¹, 6.9 km/s, 18 ps, 4.0%; branch 3 at q = (0, 0, 1/7), ×2, 74 cm⁻¹, 7.3 km/s, 13 ps, 3.4%; branch 3 at q = (1/5, 0, −1/7), ×2, 60 cm⁻¹, 7.0 km/s, 13 ps, 3.1%; branch 3 at q = (1/5, 0, 0), ×2, 55 cm⁻¹, 6.7 km/s, 13 ps, 2.7%; branch 3 at q = (1/5, 1/7, 0), ×4, 81 cm⁻¹, 6.8 km/s, 6.7 ps, 2.5%; branch 2 at q = (1/5, 1/7, −1/7), ×4, 45 cm⁻¹, 3.7 km/s, 22 ps, 2.5%; branch 3 at q = (0, 1/7, 1/7), ×4, 90 cm⁻¹, 6.7 km/s, 6.7 ps, 2.4%; branch 3 at q = (1/5, 1/7, −1/7), ×4, 79 cm⁻¹, 6.7 km/s, 6.0 ps, 2.2%. The modes nearest Γ also stand for the longer waves that the mesh misses, so their shares, and those of the lowest frequencies, depend on the mesh.", "It would be 14% higher without four-phonon scattering, the same with one isotope of each element, and the same by relaxation times, which treat every collision as resisting the flow. Tunnelling between modes gives 13% of it, or 0.68 W/(m K), which is left out of the shares of the heat above. Our own correction for the longest sound waves, which phono3py's mesh samples poorly, gives 15% of the conductivity. In grains of 100 nm, whose walls scatter every phonon, it is 3.92 W/(m K), or 76% as much. That includes 0.68 W/(m K) of tunnelling, which was calculated again with the walls' scattering added to the modes' widths. Of the heat in those grains, tunnelling aside, half is carried below 86 cm⁻¹ and nine tenths below 232, and the lowest three branches carry 77%. With tunnelling, the conductivity within such a grain is 4.17 W/(m K) along a, 3.80 along b and 3.95 along c. Tunnelling isn't calculated again for the mean values without four-phonon scattering and with one isotope of each element, but is held at 0.68 W/(m K).", "By the fitted force constants, the lowest optical mode at Γ is 135 cm⁻¹, with 42% of its kinetic energy on Zn, 22% on Ni, 21% on V (20% on V1) and 15% on O; and the lowest mode of the waves that double the cell, at q = (0, 0, 1/2), is 85 cm⁻¹, moving the atoms mostly along b, with 44% of its kinetic energy on V (29% on V2 and 15% on V1), 30% on Zn and 26% on O. A mode can be low because its atoms are heavy, so these shares needn't show which atom is held most loosely.", "A separate calculation of its harmonic spectrum, by frozen waves, found no imaginary mode at its own wavevectors.", "The remaining notes are on the crystal's structure and ground state.", "The crystal's relaxation began in space group R-3m with 14 atoms in the primitive cell, and didn't keep that symmetry."]}, "run_times": {"this_property": ["Drawing of randomly displaced supercells: 4 s on 4 vCPUs (AMD EPYC).", "r²SCAN+U single point, 71 runs (spin-polarised): from 92 s (84 atoms, 2×2×2 k-mesh) to 25 min (140 atoms, 18 k-points) on 16 vCPUs, summing to 13 h.", "r²SCAN+U single point, 3 runs (spin-polarised): from 54 min (112 atoms, 18 k-points) to 98 min (140 atoms, 12 k-points) on 16 vCPUs (Intel Xeon), summing to 3.9 h.", "PBEsol+U single point, 2 runs (28 atoms, 36 k-points, spin-polarised): 44 to 74 s each on 4 vCPUs (Intel Xeon).", "PBEsol+U single point, 2 runs (28 atoms, spin-polarised): 33 s (140 k-points) and 75 s (192 k-points) on 16 vCPUs (Intel Xeon).", "PBEsol+U search for the lowest filling of the orbitals (28 atoms, 8 k-points, spin-polarised, light settings): 1.8 min on 4 vCPUs (Intel Xeon).", "PBEsol+U relaxation (28 atoms, 72 k-points, spin-polarised, 7 steps): 76 s on 16 vCPUs (Intel Xeon).", "PBEsol+U single point with band energies, 3 runs (28 atoms, 140 k-points, spin-polarised): from 41 s (bands at 10 k-points) to 2.7 min (bands at 151 k-points) on 16 vCPUs (Intel Xeon), summing to 4.7 min.", "PBEsol+U DFPT permittivity and Born charges with their ground state (28 atoms, 140 k-points, further k-points of its own for the field's response, spin-polarised): 5.6 min on 16 vCPUs (Intel Xeon).", "phono3py and FourPhonon, phonon Boltzmann transport with three-phonon scattering and randomly sampled four-phonon processes, after a fit of force constants to given forces (14 atoms, 490 three-phonon q-points): 7.9 min on 16 vCPUs (AMD EPYC).", "Together these used 269 vCPU-hours."]}}